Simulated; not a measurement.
{"formula": "Rb3Na2NpO6", "space_group": "C2/m", "property": "effective masses", "method": {"name": "r²SCAN without spin–orbit coupling or phonons, as the bare bands' conductivity masses, averaged over each edge's carriers at 300 K", "program": "The DFT code and BoltzTraP2 26.3.1"}, "notes": ["A carrier's mass is the harmonic mean over directions.", "The distance to the next band is the least at one k-point, among the states within 0.1 eV of the edge.", "A density-of-states mass gives the effective density of states at 300 K, and can lie under the conductivity mass where a band isn't parabolic.", "Values are capped at 50 mₑ. A heavier mass is only rough, and the interpolation's noise can make it far too light.", "In reality an actinide's 5f bands are much changed by spin–orbit coupling and by correlation, which are left out, so the figures for any edge that is made of them are only a rough guide.", "Coordinates of k are in the reciprocal axes of the conventional cell.", "The remaining notes are on the crystal's structure and ground state.", "Where empty 5f levels set the gap, that in r²SCAN can be far narrower than a hybrid functional's, and we haven't tested it against measurement.", "With spin–orbit coupling a gap in r²SCAN is usually too narrow, so it needn't be nearer the real one than the gap without."], "caution": "Some of these results are doubtful; see the notes after them.", "structure": {"cell": {"a": 6.069, "b": 10.518, "c": 6.609, "beta": 106.95}, "sites": [["Rb", "2a", 0, 0, 0], ["Rb", "4g", 0, 0.3205, 0], ["Na", "4h", 0, 0.1665, 0.5], ["Np", "2d", 0, 0.5, 0.5], ["O", "4i", 0.2909, 0, 0.6916], ["O", "8j", 0.1995, 0.3625, 0.68]], "relaxed_in": "r²SCAN", "starting_structure": "a calculated one from the Alexandria database"}, "values": {"electron_mass_mₑ": "over 50", "electron_masses_by_direction_mₑ": {"at 5° from [101]": "over 50", "along [10−1]": "over 50", "along b": "over 50"}, "electron_density_of_states_mass_mₑ": 44, "effective_density_of_conduction_states_at_300_K_per_cm3": 7.3e+21, "conduction_bottom_at": "zone-boundary point k = (0, 1, 0.5)", "distance_to_the_next_conduction_band_eV": 0.87, "hole_mass_mₑ": 4.9, "hole_masses_by_direction_mₑ": {"at 6° from [101]": 3.1, "along b": 5.1, "at 11° from [10−1]": 11}, "hole_density_of_states_mass_mₑ": 10, "effective_density_of_valence_states_at_300_K_per_cm3": 8.5e+20, "valence_top_at": "zone-boundary point k = (0, 1, 0)", "distance_to_the_next_valence_band_eV": 0.0}, "ground_state": {"method": "r²SCAN", "program": "dft", "energy_above_hull_meV_per_atom": 30, "magnetic_order": "none"}, "notes_on_the_results": {"notes": ["Electrons, whose edge lies at the zone-boundary point k = (0, 1, 0.5): 570 mₑ at 5° from [101], 1700 along [10−1] and 1900 along b, with a harmonic mean of 1000. Their density-of-states mass, with all bands and valleys, is 43.9 mₑ. At the edge's own wavevector, the next band lies 0.92 eV higher. Among the states within 0.1 eV of the edge, that vertical distance falls to about 0.87 eV.", "Two bands meet at the valence top, to within 5 meV.", "The gap of these bands, 1.56 eV, is well under HSE06's with spin–orbit coupling, 2.88, so their edges may be other states than the real ones, or have other shapes."], "on_the_method": {"known_error": "We have no test on bands as narrow as its electrons' and holes', whose masses depend strongly on the functional, and whose real carriers often hop as small polarons."}}, "run_times": {"this_property": ["r²SCAN single point with band energies, 5 runs (12 atoms, 48 k-points): from 7 s (bands at 88 k-points) to 25 s (bands at 320 k-points) on 16 vCPUs (Intel Xeon), summing to 94 s.", "BoltzTraP2, band interpolation and Boltzmann transport (12 atoms, 7 bands, 602 irreducible k-points): 8 s on 4 vCPUs (Intel Xeon).", "Together these used 26 vCPU-minutes."]}}